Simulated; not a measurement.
{"formula": "CuMgZnF6", "space_group": "P4_2nm", "property": "orbital make-up of the electronic states", "method": {"name": "r²SCAN+U (U = 3 eV on Cu), with Löwdin's projections of the states", "program": "our DFT code", "known_error": "In our tests on eleven compounds of Cr to Ni, VASP's U, which acts on other orbitals than our DFT code's, gave the d states 1 to 9 points more of the valence edge, in one made the lowest empty state another band's, and moved the d states' centre up by up to 0.4 eV and the anion's p down by up to 0.6 in the five where those were compared, while another choice of orbitals often changes a share by 10 to 60% of itself."}, "notes": ["Our DFT code projects the states on free atoms' orbitals, made orthogonal by Löwdin's method, and our own script averages over energy, so counts and shares are approximate.", "A shell's centre is the mean energy of the middle 80% of its filled states, over all its element's atoms, and its marks are the means around their 10% and 90% points. Its count includes its share of the bonds, so a formally empty shell has one too.", "What a shell has below the lowest energy that is counted, as in the 2s bands of N, O and F, is left out, so its count can be short.", "In our tests against measurement (in arXiv:1505.05245 and arXiv:2007.11150), r²SCAN put the d states of Zn and Cd 1.6 to 3.2 eV too high.", "Energies are from the valence-band top, and states are counted down to −12 eV, or −17 for Zn 3d. A shell may have gaps between its marks, so its centre is a mean and needn't be a level. Weight in a distant band can pull a mark far out, and the centre too.", "The U lowers the filled states of the shell that it acts on and raises the empty ones, so these figures depend on its size.", "The shares of the highest filled and the lowest empty state are means over any states that are degenerate with them. Those within 0.3 eV can differ, since a flatter band nearby can outweigh that state.", "The rest of the states lies in shells that aren't named, such as most elements' outer s, or in no orbital, as between the atoms. Most metals' empty p shells aren't projected on, so their neighbours' counts and shares take in part of that weight.", "The remaining notes are on the crystal's structure and ground state.", "In our tests on five chlorides and bromides, the gap in r²SCAN with a U was up to 1.5 eV too narrow. We have tested no fluoride, whose gap may be several eV too narrow.", "r²SCAN+U can choose the wrong magnetic order, or give one to a crystal that really has none."], "caution": "The crystal's structure or ground state is in some doubt; see the notes after the results.", "values": {"filled_shells": {"Cu 3d": {"electrons_per_atom": 9.1, "centre_eV": -2.97, "lower_mark_eV": -5.3, "upper_mark_eV": -0.8}, "Zn 3d": {"electrons_per_atom": 10.0, "centre_eV": -3.21, "lower_mark_eV": -4.9, "upper_mark_eV": -1.2}, "F 2p": {"electrons_per_atom": 5.8, "centre_eV": -3.13, "lower_mark_eV": -5.1, "upper_mark_eV": -1.4}}, "shares_within_0.3_eV_of_the_valence_band_top_percent": {"Cu 3d": 50, "F 2p": 43, "Zn 3d": 5, "the rest": 2}, "shares_within_0.3_eV_of_the_conduction_band_bottom_percent": {"Cu 3d": 82, "F 2p": 15, "the rest": 3}, "shares_of_the_highest_filled_state_percent": {"Cu 3d": 49, "F 2p": 44, "Zn 3d": 5, "the rest": 2}, "shares_of_the_lowest_empty_state_percent": {"Cu 3d": 82, "F 2p": 14, "the rest": 4}}, "structure": {"cell": {"a": 4.606, "c": 9.474}, "sites": [["Cu", "2a", 0, 0, 0], ["Mg", "2a", 0, 0, 0.3332], ["Zn", "2a", 0, 0, 0.6688], ["F", "4c", 0.1976, 0.1976, 0.1723], ["F", "4c", 0.2036, 0.2036, 0.4973], ["F", "4c", 0.2021, 0.2021, 0.8323]], "relaxed_in": "r²SCAN+U (U = 3 eV on Cu)", "starting_structure": "a calculated one from the Alexandria database"}, "ground_state": {"method": "r²SCAN+U", "program": "our DFT code", "energy_above_hull_meV_per_atom": 15, "magnetic_order": "antiferromagnetic"}, "notes_on_the_results": {"notes": ["The remaining notes are on the crystal's structure and ground state.", "The electrons with a U may settle in several states, and this is the lowest that a search found in this cell."]}, "run_times": {"this_property": ["Our DFT code, r²SCAN+U single point with density of states (36 atoms, 54 k-points, 432-point k-mesh for the density of states, spin-polarised): 4.9 min on 16 vCPUs (AMD EPYC)."]}}